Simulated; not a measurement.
{"material": "amorphous SiO₂/largely crystalline HfO₂ with an oxide layer of 75% La and 25% Tc", "family": "dipole layers between amorphous silica and largely crystalline hafnia", "design": {"dopant": "La", "codopant": "Tc", "share": 25}, "added_cations_1e14_per_cm2": {"La": 5.44, "Tc": 1.81}, "method": "Learned potentials made this structure. NEP89 quenched the two films, and PET-MAD relaxed them, and then, with every mass set to 25 u, melted the middle of the stack at 5000 K, held it at 3200 K for 4.5 ps, cooled it to 1400 K in 9 ps and then to 100 K, and relaxed it. r²SCAN in our DFT code at 500 eV (PAW, Γ point, dipole correction) then relaxed it for up to 12 steps, towards 0.12 eV/Å. Atoms tagged 0 stayed where the potentials put them, and those tagged 2 moved as one body. The undoped stacks' and crystalline oxides' values were calculated beforehand in our DFT code, with the same PAW files. A threshold shift is the vacuum step of a blank, which is the same stack with a layer of HfO₂, less this stack's. In trials with Tc alone, no chain of bonds joined the silica to the hafnia in 8 of 11 cells. The shift of such a cell is that of two separate faces with the oxide between them, and not of a bonded gate stack.", "check_against_measurements": {"summary": "This method missed its check against measured shifts twice. At first, against the stack with no layer, only three of La, Al, Y, Mg and Sc had the right sign, where four were asked. The blank was brought in after that, and Ti, Ta, Sr and three lanthanides were tried, the last with Y standing in for them in the melt. Differences between layers were then 0.32 V off (root mean square), where 0.25 was allowed and predicting no change gives 0.44. Against the blank, ten of the 11 shifts were too negative, and two of the three measured as positive weren't reproduced. The most negative shift was about twice the largest reported for it, and for the four new elements with negative measured shifts, differences were no better than predicting none. So the check supports a large change's direction, and not its size. Most measured doses are unknown, and two values are inferred from abstracts. The other elements, and the gap, thickness and energy, are unchecked.", "properties": {"threshold shift": {"bar": "missed, with differences between layers 0.32 V off, where 0.25 was allowed and predicting no change gives 0.44, and two of three measured positive shifts not reproduced", "least_change_taken_as_resolved": "0.75 V"}}}, "limits": "There is no silicon channel, gate metal or fixed charge, and the layer was put at the interface by hand. The potentials have no explicit long-range electrostatics. PET-MAD's energies favour large dipoles more than r²SCAN's do, so it probably exaggerates differences between layers. The slab's free faces can set its gap. The melt's height is fixed by an assumed volume for each oxide, which the added thickness mostly repeats.", "zero_of_the_shifts": "The blank only adds HfO₂ to HfO₂, which should shift nothing, yet its vacuum step lies 0.26 ± 0.05 V from that of the stack with no layer, for an unknown cause. So the zero of these shifts is unsure by about that much, and those from the blank were mostly more negative than the measured ones.", "cells": 113, "threshold_shift_V": {"mean": -0.511, "standard_error": 0.071}, "added_thickness_angstrom": {"mean": 3.617, "standard_error": 0.028}, "slab_gap_r2SCAN_plus_HSE06_opening_eV": {"mean": 2.055, "standard_error": 0.069}, "energy_per_cation_from_crystalline_oxide_eV": {"mean": -0.428, "standard_error": 0.034}, "single_cells_shifts_V": [-1.14, -1.15, -0.05, 0.43, -1.06, 0.03, -0.09, -0.91, -0.13, -0.77, 0.34, -0.67, -1.82, 1.88, -1.43, -1.53, 0.52, -0.22, -0.01, -0.52, -0.2, -0.6, -0.66, -0.45, -0.42, -0.66, -1.78, -0.48, -1.59, 0.96, -0.28, -1.09, -1.35, -0.58, -0.05, -1.29, -1.4, -0.94, -0.58, -0.24, 0.55, -0.67, -2.16, 0.06, -1.5, -0.1, 0.66, -0.72, -0.42, -0.23, -1.02, -0.91, -1.13, -1.34, 0.48, -0.25, -1.17, -0.95, -1.18, 0.3, -1.66, -0.92, -2.06, 0.42, -0.78, -0.45, -1.49, -0.18, -0.46, -2.58, -0.82, -0.03, -0.85, -1.26, -0.25, -0.23, 0.03, -0.22, -0.08, -0.33, -0.77, 0.05, 0.28, 1.18, -1.4, -0.65, -0.88, -0.49, -1.6, 0.3, -0.93, -1.39, -0.39, -0.95, -0.35, 0.33, 0.25, -0.62, -0.35, 0.26, 0.39, 0.45, 0.3, -0.2, 1.19, -0.06, -1.5, -0.19, -0.83, -0.69, -1.02, -0.26, 0.71], "report": "Means over 113 cells, each ± its standard error. Of its oxygens, 36% also bind Si and 53% Hf. Its depths have a standard deviation of 2.2 Å.\nTc: effective coordination number 4.2, with Tc–O bonds of 1.74 Å. Of its oxygens, 9% also bind Si and 30% Hf. Its depths have a standard deviation of 1.4 Å.\nAgainst the stack with no layer, Si–O–Si bridges change by −1.0 ± 0.2 a cell, and oxygens on just one Si by +2.2 ± 0.4. Against the blank, whose HfO₂ itself opens about two bridges, they change by +1.1 ± 0.2 and −2.2 ± 0.3.\nThickness added to the stack with no layer: +3.62 ± 0.03 Å. The melt was held 3.70 Å taller, by an assumed 51.0 Å³ for each added cation with its oxygen, so this thickness mostly repeats an input.\nGap of the whole slab: 2.05 ± 0.07 eV, against 5.09 in the blank. It is r²SCAN's mean of 1.21 eV, plus the 0.85 eV that HSE06 adds in 4 of the cells.\nIn r²SCAN the highest filled state lies 94% on O, with 30% in the two unmelted outer layers. In r²SCAN the lowest empty state lies 49% on Tc, 48% on O, with 0% in the two unmelted outer layers. A state's shares are as our DFT code divides it among the atoms, and another division would give other shares.\nEnergy to take in a cation from La₂O₃ (space group 164, relaxed in r²SCAN in VASP) and Tc₂O₇ (space group 61, at its PBEsol structure): −0.43 ± 0.03 eV. It includes what the fast quench leaves in the glass.\nIn trials with Tc alone, no chain of bonds joined the silica to the hafnia in 8 of 11 cells. The shift of such a cell is that of two separate faces with the oxide between them, and not of a bonded gate stack.\nr²SCAN's root mean square force on the melted atoms was 0.31 eV/Å before it relaxed them. The largest force left in a cell has a median of 0.17 eV/Å, and is at most 2.24.", "run_times": ["melt and quench of 2 cells with the learned potential PET-MAD, 64 runs (168 atoms): 2,134 to 11,784 s each on 4 vCPUs (AMD EPYC, Intel Xeon).", "r²SCAN relaxation in our DFT code, 128 runs (168 atoms): 155 to 1,141 s each on 16 vCPUs (AMD EPYC, Intel Xeon).", "HSE06 single point in our DFT code, 4 runs (168 atoms): 984 to 2,833 s each on 16 vCPUs (AMD EPYC, Intel Xeon)."]}